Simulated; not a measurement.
{"material": "amorphous In₅₅Zn₄₅ oxide", "family": "amorphous oxide semiconductors", "design": {"base": "In", "second": "Zn", "second_percent": 45, "third": null, "third_percent": 0, "fourth": null, "fourth_percent": 0}, "nominal_atomic_percent": {"In": 24.18, "O": 56.04, "Zn": 19.78}, "method": "One cell of this glass, which learned potentials quenched from the melt and DFT then relaxed. One cell's values scatter about the glass's. Springs kept the hot anions from pairing. So fast a quench leaves more disorder than a real glass has, and the composition may really crystallise or unmix. VASP then calculated the cells in r²SCAN+rVV10 at one k-point, without spin. A cell counts as relaxed if no force is over 0.15 eV/Å. A learned potential proposes how the ions follow a strain or a field, and directions in which it slides are pinned. That can leave one cell's modulus a fifth too high. The moduli are Voigt's averages, an upper bound. Neighbours are counted within 1.32 times the cation's usual distance to its three nearest anions, and their means are over the cations. The mean bond length averages each kind of bond's median. The formation energy is from the elements' crystals and molecules, whose runs had their own cutoff and k-meshes, with no correction. The electrons' responses are plain r²SCAN's. The spectrum is of independent electrons on a finer mesh, with the empty bands raised by HSE06's shift. Tauc's line is fitted where α is 30,000 to 200,000 per cm, and no gap is given where it ends well below the cells' lowest transitions. The index is at 633 nm, from ε∞ in a finite field, with that spectrum's dispersion.", "check_against_measurements": {"summary": "Against measurements on dense films and bulk glasses of oxides and oxynitrides, this method's mean error, and its root-mean-square error in a change, were: density 1% low and 5% (45 cases); Young's modulus 18% low and 21% (29 cases); index 1% high and 3% (34 cases); dielectric constant κ 3% low and 37% (76 cases); Tauc gap 13% low and 23% (31 cases, and 1 with no value). Over amorphous materials of all sorts, they were 1% high and 2% for 50 bond lengths, and 1% high and 13% for 53 coordination numbers. No formation energy or thermal conductivity was compared.", "properties": {"density": {"bar": "met", "least_change_taken_as_resolved": "12%"}, "Young's modulus": {"bar": "missed, with an error in a change of 21% (23% among films), against a bar of 11% and 64% for predicting no change", "least_change_taken_as_resolved": "26%"}, "refractive index": {"bar": "missed, with an error in a change of 4.1% among films, against a bar of 3.5% and 19% for predicting no change", "least_change_taken_as_resolved": "7%"}, "dielectric constant κ": {"bar": "missed, with an error in a change of 37% (45% among films), against a bar of 15% and 90% for predicting no change", "least_change_taken_as_resolved": "57%"}, "mean bond length": {"bar": "missed, with an error in a change of 2.7% among films, against a bar of 2% and 22% for predicting no change", "least_change_taken_as_resolved": "4%"}, "mean coordination number": {"bar": "missed, with an error in a change of 13% (15% among films), against a bar of 10% and 69% for predicting no change", "least_change_taken_as_resolved": "17%"}}}, "atoms_in_the_cell": {"In": 24, "O": 55, "Zn": 19}, "density_g_per_cm3": 6.453, "youngs_modulus_gpa": 105.038, "mean_coordination": 5.023, "mean_bond_length_angstrom": 2.106, "formation_energy_ev_per_atom": -1.68, "static_dielectric_constant": 14.37, "bulk_modulus_gpa": 99.12, "shear_modulus_gpa": 39.685, "hse06_gap_between_levels_at_gamma_ev": 2.066, "failures": [], "structure_from_the_learned_potential": {"cubic_cell_side_angstrom": 10.814, "positions_angstrom": {"In": [[9.92, 9.686, 4.799], [6.911, 0.703, 4.688], [2.179, 10.169, 0.079], [6.672, 1.739, 8.1], [4.686, 8.737, 4.352], [0.195, 7.15, 9.338], [4.633, 10.307, 8.735], [1.117, 1.519, 4.905], [9.785, 6.832, 6.518], [9.418, 1.744, 7.078], [10.086, 2.799, 10.063], [7.863, 9.217, 7.556], [1.093, 4.105, 6.949], [5.612, 5.534, 2.178], [7.323, 4.479, 9.638], [5.503, 7.636, 10.321], [10.616, 5.005, 1.371], [2.812, 4.764, 10.468], [3.995, 5.927, 5.008], [9.94, 0.945, 1.962], [7.784, 6.532, 4.22], [7.661, 2.892, 2.057], [7.531, 8.925, 2.227], [0.648, 9.957, 8.066]], "O": [[2.224, 2.379, 3.253], [3.603, 3.179, 0.676], [3.047, 10.213, 4.871], [4.259, 7.778, 6.186], [6.327, 9.356, 0.592], [0.342, 0.085, 3.559], [6.477, 4.151, 0.818], [1.546, 8.841, 1.739], [7.219, 6.551, 9.693], [9.764, 8.388, 7.96], [0.388, 8.081, 5.311], [8.423, 3.001, 8.605], [0.006, 0.175, 6.387], [8.87, 8.319, 3.649], [8.376, 1.29, 3.346], [5.801, 1.752, 1.865], [1.959, 5.176, 5.308], [4.258, 6.49, 0.916], [0.5, 9.232, 9.991], [2.451, 2.171, 6.34], [5.859, 0.809, 9.916], [7.524, 2.218, 6.151], [10.738, 5.609, 7.874], [8.153, 10.224, 5.762], [5.269, 0.486, 7.046], [7.394, 6.767, 1.971], [10.519, 2.967, 5.618], [9.021, 9.956, 1.132], [10.206, 6.995, 0.519], [3.774, 8.933, 10.038], [1.77, 8.243, 7.666], [7.382, 4.32, 3.829], [4.588, 6.32, 8.736], [0.294, 2.378, 8.29], [4.222, 4.482, 3.387], [5.347, 4.949, 6.301], [6.057, 8.724, 8.402], [7.662, 7.183, 6.361], [2.978, 7.541, 3.823], [0.977, 3.741, 0.207], [0.703, 0.984, 0.57], [5.216, 1.98, 4.635], [1.978, 6.586, 10.216], [6.02, 9.975, 3.409], [8.634, 1.77, 0.436], [1.36, 5.727, 2.528], [2.683, 3.934, 8.457], [2.514, 0.22, 8.861], [9.135, 4.626, 10.733], [5.645, 3.391, 8.984], [8.319, 0.252, 8.521], [3.33, 0.179, 1.654], [9.74, 5.742, 4.706], [9.832, 3.392, 2.49], [5.706, 6.862, 3.95]], "Zn": [[3.932, 1.044, 5.77], [2.209, 10.123, 3.064], [2.009, 2.209, 1.244], [4.458, 4.498, 7.931], [7.763, 0.101, 10.498], [0.803, 6.562, 4.193], [2.225, 4.264, 3.499], [5.817, 7.007, 7.244], [2.313, 8.491, 5.819], [4.332, 2.491, 2.933], [3.072, 7.488, 8.796], [2.269, 2.007, 8.35], [5.301, 2.515, 0.053], [2.625, 7.2, 1.799], [9.349, 3.829, 4.327], [8.383, 6.521, 0.365], [5.234, 10.733, 1.504], [10.559, 8.83, 1.035], [6.245, 3.581, 5.276]]}}, "structure_relaxed_by_dft": {"cubic_cell_side_angstrom": 10.787, "positions_angstrom": {"In": [[9.886, 9.672, 4.771], [6.883, 0.705, 4.678], [2.166, 10.141, 0.072], [6.662, 1.722, 8.079], [4.677, 8.733, 4.368], [0.184, 7.132, 9.328], [4.614, 10.263, 8.705], [1.13, 1.496, 4.898], [9.77, 6.808, 6.497], [9.405, 1.752, 7.054], [10.074, 2.779, 10.048], [7.837, 9.176, 7.534], [1.101, 4.093, 6.935], [5.598, 5.503, 2.183], [7.305, 4.464, 9.604], [5.489, 7.604, 10.299], [10.592, 4.993, 1.373], [2.826, 4.767, 10.449], [3.986, 5.925, 5.002], [9.92, 0.948, 1.95], [7.767, 6.515, 4.204], [7.638, 2.88, 2.043], [7.498, 8.905, 2.224], [0.621, 9.94, 8.053]], "O": [[2.216, 2.368, 3.249], [3.611, 3.186, 0.7], [3.027, 10.214, 4.873], [4.25, 7.768, 6.195], [6.302, 9.325, 0.583], [0.343, 0.087, 3.535], [6.46, 4.143, 0.802], [1.55, 8.825, 1.735], [7.205, 6.535, 9.643], [9.734, 8.359, 7.944], [0.372, 8.072, 5.295], [8.409, 2.999, 8.571], [0.0, 0.173, 6.358], [8.854, 8.29, 3.625], [8.361, 1.272, 3.344], [5.798, 1.742, 1.864], [1.963, 5.181, 5.306], [4.243, 6.455, 0.916], [0.476, 9.219, 9.975], [2.446, 2.193, 6.332], [5.833, 0.795, 9.881], [7.509, 2.217, 6.13], [10.722, 5.591, 7.858], [8.107, 10.177, 5.734], [5.277, 0.458, 7.013], [7.355, 6.755, 1.957], [10.509, 2.958, 5.6], [8.99, 9.934, 1.136], [10.182, 6.975, 0.543], [3.758, 8.899, 10.026], [1.749, 8.232, 7.65], [7.361, 4.316, 3.798], [4.56, 6.281, 8.742], [0.3, 2.356, 8.275], [4.215, 4.47, 3.402], [5.351, 4.957, 6.296], [6.037, 8.693, 8.386], [7.644, 7.151, 6.341], [2.966, 7.548, 3.822], [0.991, 3.744, 0.207], [0.689, 0.996, 0.535], [5.202, 1.985, 4.619], [1.966, 6.58, 10.207], [5.994, 9.956, 3.396], [8.6, 1.762, 0.427], [1.364, 5.716, 2.522], [2.673, 3.922, 8.453], [2.516, 0.208, 8.83], [9.118, 4.616, 10.698], [5.63, 3.368, 8.951], [8.31, 0.241, 8.493], [3.313, 0.206, 1.635], [9.721, 5.721, 4.68], [9.809, 3.366, 2.469], [5.691, 6.864, 3.944]], "Zn": [[3.929, 1.068, 5.771], [2.214, 10.098, 3.061], [2.009, 2.203, 1.235], [4.439, 4.471, 7.903], [7.748, 0.081, 10.47], [0.805, 6.569, 4.17], [2.217, 4.254, 3.499], [5.811, 6.957, 7.237], [2.292, 8.475, 5.805], [4.306, 2.473, 2.916], [3.055, 7.467, 8.763], [2.273, 2.0, 8.35], [5.284, 2.503, 0.044], [2.613, 7.183, 1.773], [9.335, 3.808, 4.311], [8.358, 6.5, 0.365], [5.214, 10.709, 1.482], [10.527, 8.806, 1.059], [6.234, 3.582, 5.258]]}}, "run_times": ["melt and quench on the learned potential PET-MAD-S 1.6, 6 runs (98 to 100 atoms): 5,509 to 9,706 s each on 4 vCPUs (AMD EPYC, Intel Xeon).", "r²SCAN+rVV10 relaxation in VASP, 6 runs (98 to 100 atoms): 1,051 to 4,420 s each on 16 vCPUs (AMD EPYC).", "r²SCAN response to a field in VASP, 4 runs (98 to 100 atoms): 3,193 to 4,821 s each on 16 vCPUs (AMD EPYC).", "r²SCAN+rVV10 force constants in VASP, 4 runs (98 to 100 atoms): 1,551 to 1,962 s each on 16 vCPUs (AMD EPYC, Intel Xeon).", "r²SCAN+rVV10 elastic constants in VASP, 6 runs (98 to 100 atoms): 2,269 to 5,732 s each on 16 vCPUs (AMD EPYC, Intel Xeon).", "HSE06 levels in VASP, 4 runs (98 to 100 atoms): 286 to 470 s each on 16 vCPUs (AMD EPYC).", "r²SCAN optical spectrum in VASP, 4 runs (98 to 100 atoms): 1,466 to 2,830 s each on 16 vCPUs (AMD EPYC)."]}